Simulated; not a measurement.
{"formula": "Sr2InGaO5", "space_group": "Cmc2_1", "property": "band gap under pressure", "method": {"name": "r²SCAN, from cells of slightly less and more volume with the shape and atoms relaxed, at 0 K", "program": "dft", "known_error": "In our tests of r²SCAN on nine mostly stiff crystals without moments, the gap's dE/d ln V was on average 1.0 eV from the measured one and its dE/dP 7 meV per GPa, though a soft crystal's error per GPa can be many times that."}, "notes": ["The remaining notes are on the crystal's structure and ground state.", "The gap in r²SCAN is typically 20 to 30% too narrow, by our tests."], "values": {"gap_slope_with_pressure_meV_per_GPa": 32.7, "gap_slope_with_log_volume_eV": -3.46, "least_direct_gap_slope_with_log_volume_eV": -3.87, "hydrostatic_bulk_modulus_GPa": 106}, "structure": {"cell": {"a": 3.286, "b": 14.198, "c": 10.529}, "sites": [["Sr", "4a", 0, 0.1184, 0], ["Sr", "4a", 0, 0.1324, 0.4251], ["In", "4a", 0, 0.2177, 0.7047], ["Ga", "4a", 0, 0.4948, 0.2376], ["O", "4a", 0, 0.0539, 0.6758], ["O", "4a", 0, 0.2868, 0.0685], ["O", "4a", 0, 0.2955, 0.3385], ["O", "4a", 0, 0.3764, 0.6962], ["O", "4a", 0, 0.5002, 0.9121]], "relaxed_in": "r²SCAN", "starting_structure": "a calculated one from the Alexandria database"}, "ground_state": {"method": "r²SCAN", "program": "dft", "energy_above_hull_meV_per_atom": 21, "band_gap_eV": 2.94, "magnetic_order": "none"}, "notes_on_the_results": {"notes": ["With 2% less and more volume (steps of 0.02 in ln V), and the shape and atoms relaxed, the pressure changes by +2.25 and −1.99 GPa, which is a bulk modulus of 106 GPa. Each 1% of volume changes a by 0.22%, b by 0.24% and c by 0.54%.", "The r²SCAN gap changes by +70 meV when squeezed and by −68 meV when stretched, so dE/d ln V is −3.46 eV and dE/dP is 32.7 meV per GPa.", "The least direct gap changes by +78 meV when squeezed and by −77 meV when stretched, so its dE/d ln V is −3.87 eV and its dE/dP is 36.5 meV per GPa."]}, "run_times": {"this_property": ["r²SCAN relaxation in a fixed cell, 6 runs (18 atoms, 180 k-points): from 16 s (1 step) to 39 s (5 steps) on 16 vCPUs (AMD EPYC), summing to 2.9 min.", "r²SCAN single point with band energies, 3 runs (18 atoms, 81 k-points, bands at 28 k-points): 22 to 23 s each on 4 vCPUs (AMD EPYC), summing to 68 s.", "Together these used 51 vCPU-minutes."]}}